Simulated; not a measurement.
{"series": "added HX (0.8 per nm², or 1/9 for each (1×1) cell of the unreconstructed face), on a rearranged form of bare anatase TiO₂(001)", "what_changes": "the halogen X", "about": "These values are gathered from the members' own records, and the series may have further members that aren't given here. A pair of members is compared in the methods that have both. The methods disagree on it if two put it in opposite orders, each by more than any stated margin, and it's otherwise too close to tell if one is within that margin. Signs are counted likewise. A percentage is null where the mean size is within the margin. Agreement between methods doesn't show that they're right.", "quantities": [{"quantity": "the mean energy of HX(g) → HX(surface, split or whole), in eV", "methods_and_checks": ["r²SCAN+rVV10, on the lowest structures that a search on learned potentials and DFT's relaxations found. A mean or a change counts from the starting surface. RPBE, rev-vdW-DF2 and HSE06 are single points on the r²SCAN+rVV10 structures and lattice, and of those only rev-vdW-DF2 has dispersion. The cell keeps the untreated lattice, so a modified layer can be strained. Energies have no zero-point, thermal or spin–orbit terms, and none is a barrier. These values haven't been checked against measurements. The starting surface is a rearranged form, which a search with nothing added found below the surface as it was first made."], "members": [{"member": "F", "note": "Back bonds broken in the cell: 1. Added atoms that lie beneath a neighbour, other than H on N, O or a halogen: 0. Still whole: 0 of the 1 HF.", "r²SCAN+rVV10": -3.04, "RPBE": -2.44, "rev-vdW-DF2": -2.75, "HSE06": -3.05}, {"member": "Cl", "note": "Back bonds broken in the cell: 1. Added atoms that lie beneath a neighbour, other than H on N, O or a halogen: 0. Still whole: 0 of the 1 HCl.", "r²SCAN+rVV10": -2.72, "RPBE": -2.05, "rev-vdW-DF2": -2.42, "HSE06": -2.71}, {"member": "Br", "note": "Back bonds broken in the cell: 1. Added atoms that lie beneath a neighbour, other than H on N, O or a halogen: 0. Still whole: 0 of the 1 HBr.", "r²SCAN+rVV10": -2.71, "RPBE": -2.02, "rev-vdW-DF2": -2.4, "HSE06": -2.69}], "agreement": {"margin": 0.03, "all methods": {"on_each_member's_sign": {"agree": 3, "disagree": 0}, "on_each_pair's_order": {"agree": 2, "disagree": 0, "too_close_to_tell": 1}}, "RPBE against r²SCAN+rVV10": {"on_each_member's_sign": {"agree": 3, "disagree": 0}, "on_each_pair's_order": {"agree": 2, "disagree": 0, "too_close_to_tell": 1}, "mean_difference": 0.653, "mean_absolute_difference_as_percent_of_the_mean_size": 23.1, "mean_absolute_difference_in_changes_between_members_as_percent_of_their_mean_size": 27.3}, "rev-vdW-DF2 against r²SCAN+rVV10": {"on_each_member's_sign": {"agree": 3, "disagree": 0}, "on_each_pair's_order": {"agree": 2, "disagree": 0, "too_close_to_tell": 1}, "mean_difference": 0.3, "mean_absolute_difference_as_percent_of_the_mean_size": 10.6, "mean_absolute_difference_in_changes_between_members_as_percent_of_their_mean_size": 6.1}, "HSE06 against r²SCAN+rVV10": {"on_each_member's_sign": {"agree": 3, "disagree": 0}, "on_each_pair's_order": {"agree": 2, "disagree": 0, "too_close_to_tell": 1}, "mean_difference": 0.00667, "mean_absolute_difference_as_percent_of_the_mean_size": 0.5, "mean_absolute_difference_in_changes_between_members_as_percent_of_their_mean_size": 9.1}}}, {"quantity": "the rise of the vacuum level over the slab's inside, in eV", "methods_and_checks": ["r²SCAN+rVV10, on the lowest structures that a search on learned potentials and DFT's relaxations found. A mean or a change counts from the starting surface. RPBE, rev-vdW-DF2 and HSE06 are single points on the r²SCAN+rVV10 structures and lattice, and of those only rev-vdW-DF2 has dispersion. The cell keeps the untreated lattice, so a modified layer can be strained. Energies have no zero-point, thermal or spin–orbit terms, and none is a barrier. These values haven't been checked against measurements. The starting surface is a rearranged form, which a search with nothing added found below the surface as it was first made. A rebuilt layer's shift of levels depends on the structure that its search ended in, which all the methods share. In 76 such layers a second search moved it by a mean 22% (0.24 eV) in r²SCAN+rVV10, and by up to 2 eV, with a change of sign. It moved 78 plain overlayers' shifts by a mean 4%, and seven of those by 0.05 to 0.5 eV."], "members": [{"member": "F", "r²SCAN+rVV10": 0.43, "RPBE": 0.41, "rev-vdW-DF2": 0.39, "HSE06": 0.46}, {"member": "Cl", "r²SCAN+rVV10": 0.5, "RPBE": 0.49, "rev-vdW-DF2": 0.45, "HSE06": 0.53}, {"member": "Br", "r²SCAN+rVV10": 0.49, "RPBE": 0.47, "rev-vdW-DF2": 0.43, "HSE06": 0.51}], "agreement": {"margin": 0.03, "all methods": {"on_each_member's_sign": {"agree": 3, "disagree": 0}, "on_each_pair's_order": {"agree": 2, "disagree": 0, "too_close_to_tell": 1}}, "RPBE against r²SCAN+rVV10": {"on_each_member's_sign": {"agree": 3, "disagree": 0}, "on_each_pair's_order": {"agree": 2, "disagree": 0, "too_close_to_tell": 1}, "mean_difference": -0.0167, "mean_absolute_difference_as_percent_of_the_mean_size": 3.5, "mean_absolute_difference_in_changes_between_members_as_percent_of_their_mean_size": 14.3}, "rev-vdW-DF2 against r²SCAN+rVV10": {"on_each_member's_sign": {"agree": 3, "disagree": 0}, "on_each_pair's_order": {"agree": 2, "disagree": 0, "too_close_to_tell": 1}, "mean_difference": -0.05, "mean_absolute_difference_as_percent_of_the_mean_size": 10.6, "mean_absolute_difference_in_changes_between_members_as_percent_of_their_mean_size": 28.6}, "HSE06 against r²SCAN+rVV10": {"on_each_member's_sign": {"agree": 3, "disagree": 0}, "on_each_pair's_order": {"agree": 2, "disagree": 0, "too_close_to_tell": 1}, "mean_difference": 0.0267, "mean_absolute_difference_as_percent_of_the_mean_size": 5.6, "mean_absolute_difference_in_changes_between_members_as_percent_of_their_mean_size": 14.3}}}]}